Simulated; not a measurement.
{"series": "Ions by the loss of OiPr from In(OiPr)ₙ, in the gas", "what_changes": "the number of OiPr ligands, n", "about": "These values are gathered from the members' own records, and the series may have further members that aren't given here. A pair of members is compared in the methods that have both. The methods disagree on it if two put it in opposite orders, each by more than any stated margin, and it's otherwise too close to tell if one is within that margin. Signs are counted likewise. A percentage is null where the mean size is within the margin. Agreement between methods doesn't show that they're right.", "quantities": [{"quantity": "the threshold at 0 K of dissociative attachment, with the electron on what is lost, in eV", "methods_and_checks": ["A threshold is the least energy that an electron has to bring for the parts at rest, with no barrier or resonance calculated, and a negative one means that the step gives out energy. Single points in PySCF, in a triple-zeta basis with diffuse functions (quadruple zeta for CCSD(T)), on ωB97X-D3(BJ) structures, with a shared spin–orbit shift and, unless the value is vertical, zero-point energy. A member may never have been made. Each ion has the lowest form that any start reached. Other isomers weren't searched for, and may lie lower. Thresholds of attachment aren't checked against measurements."], "members": [{"member": "e⁻ + In(OiPr) → In + OiPr⁻", "ωB97M-V": 1.72, "PBE0-D3(BJ)": 1.7, "r²SCAN-D4": 1.7, "B2GP-PLYP-D3(BJ)": 1.82, "CCSD(T)": 1.75}, {"member": "e⁻ + In(OiPr)2 → In(OiPr) + OiPr⁻", "ωB97M-V": -0.5, "PBE0-D3(BJ)": -0.42, "r²SCAN-D4": -0.32, "B2GP-PLYP-D3(BJ)": -0.53}, {"member": "e⁻ + In(OiPr)3 → In(OiPr)2 + OiPr⁻", "ωB97M-V": 1.4, "PBE0-D3(BJ)": 1.24, "r²SCAN-D4": 1.15, "B2GP-PLYP-D3(BJ)": 1.39}], "agreement": {"margin": 0.05, "all methods": {"on_each_member's_sign": {"agree": 3, "disagree": 0}, "on_each_pair's_order": {"agree": 3, "disagree": 0}}, "PBE0-D3(BJ) against ωB97M-V": {"on_each_member's_sign": {"agree": 3, "disagree": 0}, "on_each_pair's_order": {"agree": 3, "disagree": 0}, "mean_difference": -0.0333, "mean_absolute_difference_as_percent_of_the_mean_size": 7.2, "mean_absolute_difference_in_changes_between_members_as_percent_of_their_mean_size": 10.8}, "r²SCAN-D4 against ωB97M-V": {"on_each_member's_sign": {"agree": 3, "disagree": 0}, "on_each_pair's_order": {"agree": 3, "disagree": 0}, "mean_difference": -0.03, "mean_absolute_difference_as_percent_of_the_mean_size": 12.4, "mean_absolute_difference_in_changes_between_members_as_percent_of_their_mean_size": 19.4}, "B2GP-PLYP-D3(BJ) against ωB97M-V": {"on_each_member's_sign": {"agree": 3, "disagree": 0}, "on_each_pair's_order": {"agree": 3, "disagree": 0}, "mean_difference": 0.02, "mean_absolute_difference_as_percent_of_the_mean_size": 3.9, "mean_absolute_difference_in_changes_between_members_as_percent_of_their_mean_size": 5.9}}}, {"quantity": "the threshold at 0 K of dissociative ionisation, in eV", "methods_and_checks": ["A threshold is the least energy that an electron has to bring for the parts at rest, with no barrier or resonance calculated, and a negative one means that the step gives out energy. Single points in PySCF, in a triple-zeta basis with diffuse functions (quadruple zeta for CCSD(T)), on ωB97X-D3(BJ) structures, with a shared spin–orbit shift and, unless the value is vertical, zero-point energy. A member may never have been made. Each ion has the lowest form that any start reached. Other isomers weren't searched for, and may lie lower. The check that follows covers only the members that are marked as within it. On 16 measured thresholds of dissociative ionisation (of halomethanes, three hydrides and three carbonyls), ωB97M-V is off by a mean of 0.25 eV (2.1%), which passes the limit of 3% that was set beforehand, as do its trends."], "members": [{"member": "e⁻ + In(OiPr) → In⁺ + OiPr + 2 e⁻", "ωB97M-V": 9.2, "PBE0-D3(BJ)": 9.15, "r²SCAN-D4": 9.28, "B2GP-PLYP-D3(BJ)": 9.33, "CCSD(T)": 9.33}, {"member": "e⁻ + In(OiPr)2 → In(OiPr)⁺ + OiPr + 2 e⁻", "ωB97M-V": 9.41, "PBE0-D3(BJ)": 9.27, "r²SCAN-D4": 9.46, "B2GP-PLYP-D3(BJ)": 9.52}, {"member": "e⁻ + In(OiPr)3 → In(OiPr)2⁺ + OiPr + 2 e⁻", "note": "In ωB97M-V the form found of In(OiPr)2⁺ lies 0.09 eV above In(OiPr) and OiPr⁺ (rearranged), so it's at best metastable, and a loose complex of those would be lower.", "ωB97M-V": 10.0, "PBE0-D3(BJ)": 9.75, "r²SCAN-D4": 9.74, "B2GP-PLYP-D3(BJ)": 10.03}], "agreement": {"margin": 0.05, "all methods": {"on_each_member's_sign": {"agree": 3, "disagree": 0}, "on_each_pair's_order": {"agree": 3, "disagree": 0}}, "PBE0-D3(BJ) against ωB97M-V": {"on_each_member's_sign": {"agree": 3, "disagree": 0}, "on_each_pair's_order": {"agree": 3, "disagree": 0}, "mean_difference": -0.147, "mean_absolute_difference_as_percent_of_the_mean_size": 1.5, "mean_absolute_difference_in_changes_between_members_as_percent_of_their_mean_size": 25.0}, "r²SCAN-D4 against ωB97M-V": {"on_each_member's_sign": {"agree": 3, "disagree": 0}, "on_each_pair's_order": {"agree": 3, "disagree": 0}, "mean_difference": -0.0433, "mean_absolute_difference_as_percent_of_the_mean_size": 1.4, "mean_absolute_difference_in_changes_between_members_as_percent_of_their_mean_size": 42.5}, "B2GP-PLYP-D3(BJ) against ωB97M-V": {"on_each_member's_sign": {"agree": 3, "disagree": 0}, "on_each_pair's_order": {"agree": 3, "disagree": 0}, "mean_difference": 0.09, "mean_absolute_difference_as_percent_of_the_mean_size": 0.9, "mean_absolute_difference_in_changes_between_members_as_percent_of_their_mean_size": 12.5}}}, {"quantity": "the threshold at 0 K of dissociative attachment, with the electron on what remains, in eV", "methods_and_checks": ["A threshold is the least energy that an electron has to bring for the parts at rest, with no barrier or resonance calculated, and a negative one means that the step gives out energy. Single points in PySCF, in a triple-zeta basis with diffuse functions (quadruple zeta for CCSD(T)), on ωB97X-D3(BJ) structures, with a shared spin–orbit shift and, unless the value is vertical, zero-point energy. A member may never have been made. Each ion has the lowest form that any start reached. Other isomers weren't searched for, and may lie lower. Thresholds of attachment aren't checked against measurements."], "members": [{"member": "e⁻ + In(OiPr) → In⁻ + OiPr", "note": "One determinant may give only part of the spin–orbit lowering of the free In⁻, so thresholds that produce it may be too high.", "ωB97M-V": 3.2, "PBE0-D3(BJ)": 2.95, "r²SCAN-D4": 2.92, "B2GP-PLYP-D3(BJ)": 3.36, "CCSD(T)": 3.27}, {"member": "e⁻ + In(OiPr)2 → In(OiPr)⁻ + OiPr", "ωB97M-V": 1.05, "PBE0-D3(BJ)": 0.93, "r²SCAN-D4": 1.01, "B2GP-PLYP-D3(BJ)": 1.1}, {"member": "e⁻ + In(OiPr)3 → In(OiPr)2⁻ + OiPr", "ωB97M-V": 0.5, "PBE0-D3(BJ)": 0.39, "r²SCAN-D4": 0.38, "B2GP-PLYP-D3(BJ)": 0.55}], "agreement": {"margin": 0.05, "all methods": {"on_each_member's_sign": {"agree": 3, "disagree": 0}, "on_each_pair's_order": {"agree": 3, "disagree": 0}}, "PBE0-D3(BJ) against ωB97M-V": {"on_each_member's_sign": {"agree": 3, "disagree": 0}, "on_each_pair's_order": {"agree": 3, "disagree": 0}, "mean_difference": -0.16, "mean_absolute_difference_as_percent_of_the_mean_size": 10.1, "mean_absolute_difference_in_changes_between_members_as_percent_of_their_mean_size": 5.2}, "r²SCAN-D4 against ωB97M-V": {"on_each_member's_sign": {"agree": 3, "disagree": 0}, "on_each_pair's_order": {"agree": 3, "disagree": 0}, "mean_difference": -0.147, "mean_absolute_difference_as_percent_of_the_mean_size": 9.3, "mean_absolute_difference_in_changes_between_members_as_percent_of_their_mean_size": 8.9}, "B2GP-PLYP-D3(BJ) against ωB97M-V": {"on_each_member's_sign": {"agree": 3, "disagree": 0}, "on_each_pair's_order": {"agree": 3, "disagree": 0}, "mean_difference": 0.0867, "mean_absolute_difference_as_percent_of_the_mean_size": 5.5, "mean_absolute_difference_in_changes_between_members_as_percent_of_their_mean_size": 4.1}}}]}